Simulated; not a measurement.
{"formula": "KNaNdTaO5", "space_group": "P4/nmm", "property": "dielectric response", "method": {"name": "r²SCAN perturbation theory, at 0 K", "program": "our DFT code", "known_error": "In our tests against measurements, in r²SCAN, electronic permittivities under 5, in transition metals' compounds, were typically 10% off (4 crystals), and static ones under 20 were 4% off (85, mostly measured at room temperature); in oxides with 4f in the core, three electronic ones were within 7% and four static ones under 30 were 1 to 22% off."}, "notes": ["The indices and the reflectance, at normal incidence, hold well below the gap and above the vibrations, and the polarisability is by Clausius and Mossotti's relation. A single permittivity is a mean over directions, and the single index and the reflectance follow from the mean electronic permittivity. The principal indices are listed lowest first, and the birefringence is their spread.", "Tensors have x along a and y in the plane of a and b, and a Born tensor is that of the atom at its site's listed position, with a row for each direction of the field. An element's sites are numbered in the structure's order.", "The listed frequencies are harmonic, at Γ and transverse, with each degenerate set given once. Stability away from Γ wasn't calculated.", "The values leave out spin–orbit coupling.", "The remaining notes are on the crystal's structure and ground state.", "Nd is calculated as trivalent, with its 4f electrons held in the core, so their moment and levels are left out. Its PAW file is pslibrary's, regenerated with an added f projector that was set by agreement with VASP.", "The gap in r²SCAN is usually too narrow, but the 4f levels that are left out, above all Pr's and Tb's, can really lie inside a wide gap, and make the real one narrower still.", "The ground state's values with spin–orbit coupling are our DFT code's without it, plus the changes that VASP finds in r²SCAN, since our DFT code can't add it with our PAW files that hold 4f electrons in the core."], "values": {"static_permittivity": 12.3, "electronic_permittivity": 3.27, "ionic_permittivity": 8.98, "refractive_index": 1.81, "principal_refractive_indices": [1.772, 1.825, 1.825], "birefringence": 0.053, "reflectance_below_the_gap": 0.083, "electronic_polarisability_Å3_per_formula_unit": 14.0, "static_permittivity_tensor": [[11.9, 0, 0], [0, 11.9, 0], [0, 0, 12.9]], "electronic_permittivity_tensor": [[3.33, 0, 0], [0, 3.33, 0], [0, 0, 3.14]], "born_charges_e": [{"site": "K", "mean": 1.22, "tensor": [[1.17, 0, 0], [0, 1.17, 0], [0, 0, 1.32]]}, {"site": "Na", "mean": 1.19, "tensor": [[1.19, 0, 0], [0, 1.19, 0], [0, 0, 1.18]]}, {"site": "Nd", "mean": 3.81, "tensor": [[4.03, 0, 0], [0, 4.03, 0], [0, 0, 3.37]]}, {"site": "Ta", "mean": 4.18, "tensor": [[4.64, 0, 0], [0, 4.64, 0], [0, 0, 3.28]]}, {"site": "O1", "mean": -1.77, "tensor": [[-1.09, 0, 0], [0, -1.09, 0], [0, 0, -3.13]]}, {"site": "O2", "mean": -2.16, "tensor": [[-2.48, -0.26, -0.59], [-0.26, -2.48, -0.59], [-0.32, -0.32, -1.5]]}], "infrared_active_frequencies_cm-1": [78, 103, 145, 177, 187, 242, 242, 291, 342, 384, 585, 722, 823], "permittivity_that_each_adds": [2.4, 0.18, 2.3, 0.2, 0.15, 0.13, 0.24, 0.19, 2.19, 0.39, 0.44, 0.13, 0.04], "other_optical_frequencies_cm-1": [68, 83, 119, 122, 147, 148, 152, 163, 194, 235, 247, 263, 270, 351, 382, 433, 485, 528, 554, 563, 593, 739, 819], "highest_polar_longitudinal_frequency_cm-1": 850}, "structure": {"origin_choice": 2, "cell": {"a": 5.742, "c": 8.246}, "sites": [["K", "2a", 0.75, 0.25, 0], ["Na", "2c", 0.25, 0.25, 0.2409], ["Nd", "2b", 0.75, 0.25, 0.5], ["Ta", "2c", 0.25, 0.25, 0.7431], ["O", "2c", 0.25, 0.25, 0.9664], ["O", "8j", 0.0201, 0.0201, 0.6726]], "relaxed_in": "r²SCAN", "starting_structure": "a calculated one from the Materials Project"}, "ground_state": {"method": "r²SCAN", "program": "our DFT code", "energy_above_hull_meV_per_atom": 0, "magnetic_order_without_4f_moments": "none"}, "notes_on_the_results": {"notes": ["Of the 8.98 that the ions add to the mean permittivity, 2.40 comes from the vibration at 78 cm⁻¹ (kinetic energy 88% K), 2.30 from that at 145 cm⁻¹ (43% Nd, 27% Ta, 17% O and 12% K) and 2.19 from that at 342 cm⁻¹ (81% O and 18% Ta). The polar vibrations' mean frequency, weighted by what each adds and taken over inverse squares, is 126 cm⁻¹.", "The lowest optical vibration's kinetic energy is 90% K and 10% Nd, and the highest one's 97% O.", "The structure's symmetry forbids piezoelectricity."]}, "run_times": {"this_property": ["Our DFT code, r²SCAN DFPT Γ-point phonons, permittivity and Born charges with their ground state (18 atoms, 36 k-points): 2.6 min on 16 vCPUs (AMD EPYC)."]}}